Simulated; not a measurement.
{"formula": "CsInCl3", "space_group": "I4/m", "property": "relaxed structure and ground state", "method": {"name": "LDA", "program": "dft", "in_general": "The crystal is relaxed with density functional theory in a plane-wave PAW code, using LDA, the local density approximation, with spin. DFT starts from a learned potential's guess (PET-MAD or PET-OMat) where that lies near the starting structure, and from the starting structure too where the guess goes far. A few collinear magnetic orders are tried wherever a moment survives, and the relaxation keeps the starting symmetry unless such an order lowers it. All this is at 0 K, for perfectly ordered crystals, without zero-point energy, spin–orbit coupling, a Hubbard U or long-range dispersion forces.", "caveats": ["Its PAW files were made for PBE, and in tests two programs' LDA formation energies typically differed by 0.01 eV per atom, and by 0.02 in oxides."]}, "values": {"volume_Å3_per_atom": 29.03, "density_g_per_cm3": 4.05, "formation_energy_eV_per_atom": -1.648, "band_gap_eV": 1.47, "least_direct_gap_eV": 1.61, "magnetic_order": "none"}, "structure": {"cell": {"a": 16.452, "c": 10.726}, "sites": [["Cs", "4d", 0, 0.5, 0.25], ["Cs", "16i", 0.1101, 0.2119, 0.2192], ["In", "2a", 0, 0, 0], ["In", "2b", 0, 0, 0.5], ["In", "8h", 0.0905, 0.6922, 0], ["In", "8h", 0.2467, 0.4158, 0], ["Cl", "4e", 0, 0, 0.2672], ["Cl", "8h", 0.0473, 0.8378, 0], ["Cl", "8h", 0.0548, 0.3527, 0], ["Cl", "8h", 0.1356, 0.5497, 0], ["Cl", "8h", 0.2366, 0.7394, 0], ["Cl", "8h", 0.3614, 0.5641, 0], ["Cl", "16i", 0.0924, 0.6989, 0.236]], "relaxed_in": "LDA", "starting_structure": "a calculated one from the Open Quantum Materials Database", "before_relaxation": {"space_group": "I4/m", "cell": {"a": 17.144, "c": 11.125}, "sites": [["Cs", "4d", 0, 0.5, 0.25], ["Cs", "16i", 0.1081, 0.2121, 0.2206], ["In", "2a", 0, 0, 0], ["In", "2b", 0, 0, 0.5], ["In", "8h", 0.0928, 0.6943, 0], ["In", "8h", 0.244, 0.4163, 0], ["Cl", "4e", 0, 0, 0.2711], ["Cl", "8h", 0.0482, 0.8363, 0], ["Cl", "8h", 0.0486, 0.351, 0], ["Cl", "8h", 0.1374, 0.5544, 0], ["Cl", "8h", 0.2351, 0.7421, 0], ["Cl", "8h", 0.3642, 0.5626, 0], ["Cl", "16i", 0.0942, 0.6995, 0.2325]]}}, "notes_on_the_results": {"notes": ["Relaxed CsInCl₃: space group I4/m, 50 atoms in the primitive cell, 29.03 Å³ per atom, 4.05 g/cm³", "Neighbours: Cs1 has 12 Cl (4 at 3.58, 4 at 3.61 and 4 at 3.72 Å) [CsCl₁₂ cuboctahedron]. Cs2 has 11 Cl at 3.33 to 4.04 Å. In1 has 6 Cl (4 at 2.78 and 2 at 2.87 Å) [InCl₆ octahedron]. In2 and In3 have 6 Cl at 2.46 to 2.53 Å [InCl₆ octahedron]. In4 has 7 Cl at 2.86 to 3.32 Å [distorted InCl₇ pentagonal bipyramid]. Cl1 and Cl7 have 2 In (1 at 2.50 to 2.53 and 1 at 2.87 to 2.94 Å) (167 to 180° apart) and 4 Cs at 3.57 to 3.96 Å. Cl2 has 2 In at 2.50 and 2.78 Å (180° apart) and 4 Cs (2 at 3.59 and 2 at 3.69 Å). Cl3 has 2 In at 2.50 and 3.32 Å and 4 Cs (2 at 3.42 and 2 at 3.72 Å). Cl4 has 2 In at 2.46 and 2.86 Å (158° apart) and 4 Cs (2 at 3.58 and 2 at 4.04 Å). Cl5 has 2 In at 2.52 and 2.96 Å (167° apart) and 4 Cs (2 at 3.44 and 2 at 3.78 Å). Cl6 has 3 In (1 at 2.51, 1 at 3.08 and 1 at 3.24 Å) and 2 Cs at 3.33 Å.", "Formation energy: −1.648 eV per atom, from bcc Cs (space group Im-3m), tetragonal In (space group I4/mmm) and Cl₂ molecules.", "Magnetism: no moments survive from a start with parallel spins.", "Band gap (LDA): 1.47 eV, indirect, from the zone-boundary point k = (0.5, 0.5, 0) to the zone-boundary point k = (0.5, 0, 0.5). The least direct gap is 1.61 eV, at the zone-boundary point k = (0.5, 0, 0.5). Here k is in the reciprocal axes of the conventional cell."]}, "run_times": {"this_calculation": ["The learned potential PET-MAD, first guess at the structure, which DFT may not use (50 atoms): 18 s on 4 vCPUs (AMD EPYC).", "LDA single point, 2 runs (50 atoms): 29 s (45 k-points) and 60 s (3×3×3 k-mesh, spin-polarised) on 16 vCPUs (AMD EPYC).", "LDA relaxation (50 atoms, 3×3×3 k-mesh, 8 steps): 28 s on 16 vCPUs (AMD EPYC).", "LDA single point with band energies, 3 runs (50 atoms, 3×3×3 k-mesh): from 25 s (bands at 15 k-points) to 42 s (bands at 34 k-points) on 16 vCPUs (AMD EPYC), summing to 1.7 min.", "Together these used 60 vCPU-minutes."]}}